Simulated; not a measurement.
{"formula": "SrNi(SO4)2", "space_group": "R-3", "property": "Bader charges", "method": {"name": "r²SCAN+U (U = 2.4 eV on Ni), with Bader's analysis of the density", "program": "our DFT code", "known_error": "In our tests on over 100 crystals, our DFT code's and VASP's mean charges of an element differed by 0.01 e in the median, and by about 0.3 e at most, in perchlorates, where our DFT code's match a calculation with all the electrons."}, "notes": ["A Bader charge is not an oxidation state: in a salt it's usually smaller, and in an alloy it also counts how the atoms share the space.", "Our own script averages the atoms' charges, and gives any maximum of the density on a bond between two like atoms of a non-metal or metalloid to those atoms.", "The remaining notes are on the crystal's structure and ground state.", "In our tests on oxides of divalent Mn or Ni, the gap in r²SCAN with a U was mostly too narrow, by up to 1.8 eV.", "r²SCAN+U can choose the wrong magnetic order, or give one to a crystal that really has none."], "caution": "The crystal's structure or ground state is in some doubt; see the notes after the results.", "structure": {"cell": {"a": 4.764, "c": 21.249}, "sites": [["Sr", "3a", 0, 0, 0], ["Ni", "3b", 0, 0, 0.5], ["S", "6c", 0, 0, 0.2459], ["O", "6c", 0, 0, 0.3158], ["O", "18f", 0.0083, 0.3002, 0.225]], "relaxed_in": "r²SCAN+U (U = 2.4 eV on Ni)", "starting_structure": "a calculated one from the Alexandria database"}, "values": {"mean_charges_e": {"Sr": 1.73, "Ni": 1.48, "S": 4.07, "O": -1.42}, "mean_basin_volumes_Å3": {"Sr": 16.9, "Ni": 8.8, "S": 3.4, "O": 13.3}}, "ground_state": {"method": "r²SCAN+U", "program": "our DFT code", "energy_above_hull_meV_per_atom": 23, "magnetic_order": "ferromagnetic", "kind_of_order_is_decided_in_this_method": false}, "notes_on_the_results": {"notes": ["The remaining notes are on the crystal's structure and ground state.", "The magnetic order is undecided, since the lowest states are too close to rank with confidence."]}, "run_times": {"this_property": ["Our DFT code, r²SCAN+U single point with Bader charges (12 atoms, 338 k-points, spin-polarised): 39 s on 16 vCPUs (AMD EPYC)."]}}